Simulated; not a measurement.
{"formula": "Mg2Co3Zn", "space_group": "R-3m", "property": "magnetocrystalline anisotropy and orbital moments", "method": {"name": "r²SCAN with spin–orbit coupling, in the projected form, by second variation, summed by tetrahedra, without the spins' canting", "program": "dft", "known_error": "On 20 ferromagnetic metals in our tests, given their measured structures and orders, it had the measured easy direction for 16 and the anisotropy constant within a factor of two for 10, but another order can reverse its sign. r²SCAN has no unique form for spins that can tilt. On 60 random magnets with small cells, in the DFT code but with smearing, older PAW data and coarser k-meshes, the spin–orbit part in its multicollinear form, which we trust less, differed from the projected form's by a median of 21%, and had the other sign for 6."}, "notes": ["The anisotropy field is 2K/M, the magnetic hardness is √(K/μ₀M²), and the bound on the energy product is for a coercivity as large as that field.", "The anisotropy is for 0 K, and includes the dipolar energy. We haven't tested the orbital moments against measurements.", "The remaining notes are on the crystal's structure and ground state.", "r²SCAN can give a metal moments that are too large, or that the real one lacks, and can choose the wrong order."], "structure": {"cell": {"a": 4.837, "c": 12.286}, "sites": [["Mg", "6c", 0, 0, 0.3792], ["Co", "9d", 0.5, 0, 0.5], ["Zn", "3a", 0, 0, 0]], "relaxed_in": "r²SCAN", "starting_structure": "a calculated one from the Alexandria database"}, "values": {"anisotropy_constant_MJ_per_m3": 1.7, "anisotropy_energy_meV_per_magnetic_atom": 0.29, "easy_axis": "c", "direction_is_clear_of_the_k_point_error": true, "anisotropy_field_T": 7.6, "magnetic_hardness_parameter": 2.6, "bound_on_the_energy_product_kJ_per_m3": 63, "spin_magnetisation_T": 0.56, "orbital_moments_μB": {"spins along c": {"Co": 0.086}, "spins along a": {"Co": 0.066}}}, "ground_state": {"method": "r²SCAN", "program": "dft", "energy_above_hull_meV_per_atom": 0, "magnetic_order": "ferromagnetic"}, "notes_on_the_results": {"notes": ["Spin–orbit coupling is added to the collinear state by second variation. In r²SCAN the spin moments within atomic spheres are Mg −0.09, Co 1.60, Zn −0.05 μB.", "The easy axis is c. Spins at right angles to it, along a, cost 0.294 meV per magnetic atom more, so K = 1.70 MJ/m³, to within about 0.06 from the k-points and how they are summed.", "In meV per magnetic atom, the energy along a less that along c is made of +0.300 from spin–orbit coupling in second variation with smearing, +0.019 from removing the smearing and −0.025 from the dipolar fields between the atoms (without a sample's shape). Half the change in each element's spin–orbit energy is Mg +0.000, Co +0.303, Zn −0.004. That splits what two elements cause together equally between them, and would add up to the first part if second order were exact.", "Orbital moments are means over a site's atoms, projected on orthogonalised (Löwdin) atomic orbitals, in second variation, and positive where parallel to the atom's spin.", "The dipolar part is summed over the spin density of the run without spin–orbit coupling. It leaves out each atom's field on itself, taking an atom to be all the points that lie nearest to it.", "In its projected form, r²SCAN sees the spin density only along the direction that is being tested, so a tilt of the spins away from that direction has no exchange field. Symmetry lets the spins cant when they lie along some of these directions. The projected form leaves out the energy of that canting, which can exceed the whole anisotropy, and reverse its sign.", "The finest k-mesh has 3,584 points. The directions' energies are summed on it by tetrahedra, which have no smearing but converge more slowly with the k-mesh. The density, the spin and orbital moments and the elements' shares have a Gaussian smearing of 0.1 eV. The PAW data and the cutoff, of 561 eV, are the defaults of the DFT code."]}, "run_times": {"this_property": ["r²SCAN single point (6 atoms, 448 k-points, spin-polarised): 16 s on 4 vCPUs (Intel Xeon).", "NumPy and SciPy, dipolar sum over the spin density: 3 s on 4 vCPUs (Intel Xeon).", "r²SCAN single point with force-theorem magnetic anisotropy, continued from the converged state (6 atoms, 448 k-points, 3,584-point k-mesh for the non-self-consistent bands, spin-polarised): 2.4 min on 4 vCPUs (Intel Xeon).", "Together these used 11 vCPU-minutes."]}}